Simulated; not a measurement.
{"formula": "Cu2CdSiTe2Se2", "space_group": "Fmm2", "property": "point defect", "of": {"defect": "In on Cd's site"}, "method": {"name": "HSE06 supercell at one k-point, with the atoms held where r²SCAN+rVV10 left them after a search in PBEsol, and corrected for its size", "program": "VASP 6.6.1, with our DFT code for the band gap and the permittivities, and pydefect 0.10.1 for the correction"}, "notes": ["Charges from +1 to −1 were calculated, in a supercell of 48 atoms whose images lie 11.0 Å apart. There, at one mean-value k-point, away from Γ, VASP relaxed nine defect structures with PBEsol, and then, with r²SCAN+rVV10, the best at each charge that the defect held. A relaxation stops, often at its first step in the second functional, once it is predicted to gain under 4 meV more in the first or 8 meV in the second, and that gain is counted. One that runs out of steps may have up to 50 meV left. The size correction (after Kumagai and Oba) uses a static permittivity of 11.5 to 12.5 by axis.", "Only the nearest neighbours are listed, so longer bonds may be left out.", "The remaining notes are on the crystal's structure and ground state.", "r²SCAN+rVV10 puts Cu's and Ag's filled d levels too high, so such a compound's gap is typically 0.6 to 1.1 eV too narrow, and can close."], "caution": "Some of these results are doubtful; see the notes after them.", "structure": {"cell": {"a": 8.347, "b": 8.419, "c": 11.27}, "sites": [["Cu", "8b", 0.25, 0.25, 0], ["Cd", "4a", 0, 0, 0.2271], ["Si", "4a", 0, 0, 0.7296], ["Te", "8c", 0, 0.2308, 0.8715], ["Se", "8d", 0.2215, 0, 0.6047]], "relaxed_in": "r²SCAN+rVV10", "starting_structure": "a calculated one from the Open Quantum Materials Database"}, "values": {"host_band_gap_eV": 1.18, "stable_charges": [1, 0, -1], "transition_levels": [{"charges": "+1/0", "above_valence_band_eV": 1.04, "below_conduction_band_eV": 0.14}, {"charges": "0/-1", "above_valence_band_eV": 1.08, "below_conduction_band_eV": 0.1}]}, "ground_state": {"method": "r²SCAN+rVV10", "program": "our DFT code", "energy_above_hull_meV_per_atom": 32, "magnetic_order": "none"}, "notes_on_the_results": {"notes": ["VASP then ran HSE06 on three of the defect's structures and on the perfect cell, with the atoms held. Those are the states that were stable in r²SCAN or might become so, and the hybrid hasn't tested any other charge. The valence-band top is the perfect cell's highest level, moved by r²SCAN's step from its k-point to the true top, and the gap of 1.2 eV is HSE06's by our DFT code. These values leave out spin–orbit coupling, which narrows the ground state's gap by 0.09 eV.", "As the Fermi level rises through the gap, the defect's charge goes from +1 to 0, then −1. (+1/0) lies 1.04 eV above the valence-band top and 0.14 eV below the conduction-band bottom. (0/−1) lies 1.08 eV above the valence-band top and 0.10 eV below the conduction-band bottom.", "Counting from the valence-band top, the study from r²SCAN+rVV10's energies, in the same gap, has (+1/0) at 1.03 eV; (0/−1) at 1.13 eV.", "At a charge of +1, it has 2 Se at 2.68 Å and 2 Te at 2.77 Å, where Cd had 2 Se at 2.70 Å and 2 Te at 2.79 Å. At a charge of 0, with one unpaired electron and 39% of the atoms' spin on one In, it has 2 Se at 2.78 Å and 2 Te at 2.90 Å, where Cd had 2 Se at 2.70 Å and 2 Te at 2.79 Å, and lies 0.3 Å off the site. At a charge of −1, it has 2 Se at 2.91 Å, 3 Te at 3.11 to 3.71 Å and 3 Cu at 3.33 to 3.50 Å, where Cd had 2 Se at 2.70 Å and 2 Te at 2.79 Å, and lies 0.8 Å off the site.", "The charge 0 is stable by only 0.02 eV, which is within this method's error, so it may not be stable at all. The level (0/−1) lies so near the conduction-band bottom that the charge −1 may not be stable."], "on_the_method": {"known_error": "Twenty donors' levels were 0.13 eV from measured ones on average, but the eight deeper than 0.1 eV were 0.3 off and the worst 1.2."}}, "run_times": {"this_property": ["Our DFT code, r²SCAN single point, 2 runs (8 atoms): 12 s (4×4×4 k-mesh) and 23 s (200 k-points) on 4 vCPUs (AMD EPYC).", "Our DFT code, r²SCAN single point with band energies, 4 runs (8 atoms): from 16 s (5×5×5 k-mesh, bands at 4 k-points) to 46 s (128 k-points, bands at 110 k-points) on 4 vCPUs (AMD EPYC), summing to 99 s.", "Our DFT code, HSE06 single point with band energies (8 atoms, 75 k-points, bands at 1 k-point): 63 s on 16 vCPUs (AMD EPYC).", "Our DFT code, r²SCAN DFPT Γ-point phonons, permittivity and Born charges with their ground state (8 atoms, 200 k-points, further k-points of its own for the field's response): 97 s on 16 vCPUs (AMD EPYC).", "pydefect, finite-size charge corrections, 10 runs: 1 to 3 s each on 4 vCPUs, summing to 20 s.", "Its runs, timed or not, include those on the perfect crystal, and the semilocal search for the defect's structures."]}}